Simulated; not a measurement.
{"formula": "AgSnO(PO4)", "space_group": "C2/c", "property": "point defect", "of": {"defect": "interstitial H"}, "method": {"name": "HSE06 supercell at one k-point, with the atoms held where r²SCAN left them after a search in PBEsol, and corrected for its size", "program": "VASP 6.6.1, with our DFT code for the band gap and the permittivities, and pydefect 0.10.1 for the correction"}, "notes": ["Charges from +1 to −1 were calculated, in a supercell of 80 atoms whose images lie 10.3 Å apart. There, at one mean-value k-point, away from Γ, VASP relaxed twelve defect structures with PBEsol, and then, with r²SCAN, the best at each charge that the defect held. A relaxation stops, often at its first step in the second functional, once it is predicted to gain under 4 meV more in the first or 8 meV in the second, and that gain is counted. One that runs out of steps may have up to 50 meV left. The size correction (after Kumagai and Oba) uses a static permittivity of 8.1 to 11.5 by axis.", "Only its likeliest places were calculated, so a lower one may have been missed. Only the nearest neighbours are listed, so longer bonds may be left out.", "The remaining notes are on the crystal's structure and ground state.", "r²SCAN puts Cu's and Ag's filled d levels too high, so such a compound's gap is typically 0.8 to 1.5 eV too narrow, and can close."], "caution": "Some of these results are doubtful; see the notes after them.", "values": {"host_band_gap_eV": 3.19, "stable_charges": null, "transition_levels": [{"charges": "+1/-1", "above_valence_band_eV": null, "below_conduction_band_eV": null}]}, "structure": {"cell": {"a": 6.944, "b": 8.795, "c": 7.253, "beta": 116.1}, "sites": [["Ag", "4e", 0, 0.3363, 0.25], ["Sn", "4a", 0, 0, 0], ["P", "4e", 0, 0.6818, 0.25], ["O", "4e", 0, 0.0827, 0.25], ["O", "8f", 0.0905, 0.2173, 0.6317], ["O", "8f", 0.1779, 0.4233, 0.9006]], "relaxed_in": "r²SCAN", "starting_structure": "a calculated one from the Alexandria database"}, "ground_state": {"method": "r²SCAN", "program": "our DFT code", "energy_above_hull_meV_per_atom": 30, "magnetic_order": "none"}, "notes_on_the_results": {"notes": ["VASP then ran HSE06 on three of the defect's structures and on the perfect cell, with the atoms held. Those are the states that were stable in r²SCAN or might become so, and the hybrid hasn't tested any other charge. The valence-band top is the perfect cell's highest level, moved by r²SCAN's step from its k-point to the true top, and the gap of 3.2 eV is HSE06's by our DFT code. These values leave out spin–orbit coupling, which narrows the ground state's gap by 0.06 eV.", "As the Fermi level rises through the gap, the defect's charge seems to go from +1 to −1. (+1/−1) isn't settled: at a charge of 0, the study in r²SCAN, with self-interaction taken out, traps its electron, and the hybrid binds it less than that study does, and by under 0.6 eV if at all, on a structure from that study. Whatever that state's energy, the charges +1 and −1 cross 3.10 eV above the valence-band top and 0.10 eV below the conduction-band bottom, so the donor level is at least that deep. The charge of −1 may not be stable at all, since the state at a charge of 0 may lie lower.", "Counting from the valence-band top, the study from r²SCAN's energies, in the same gap, has (+1/0) at 2.75 eV. That study's energy at a charge of 0 isn't plain r²SCAN's, whose self-interaction tends to spread a carrier. The trapped electron's energy is taken from its orbital, as calculated in the same structure without that carrier. Not all of that study's levels are settled.", "At a charge of +1, it has 1 O at 1.01 Å. At a charge of −1, it has 1 Ag at 1.74 Å and 1 Sn at 1.79 Å, and one O atom has moved 0.7 Å away from it.", "With self-interaction taken out, the study in r²SCAN traps an electron 0.44 eV from the conduction-band bottom, at a charge of 0. Methods can differ by half an eV or more on such a carrier, even on one structure.", "These further numbers aren't settled. A state at a charge of 0 isn't counted, since a carrier is bound less than in r²SCAN with its self-interaction taken out. If it is counted, then by HSE06's own states, at +1, 0 and −1, (+1/0) lies 0.06 eV inside the conduction band.", "No starting structure put a second electron into the first one's distortion, so a state with two may lie lower than any here, which would deepen its level or add one.", "HSE06 often makes so wide a gap too narrow, by a few tenths of an eV or, in the widest, by over 2 eV, so levels may lie further from one edge or both than is given, and one just inside the true gap may be missed."], "on_the_method": {"known_error": "This sort of defect wasn't checked systematically, but donors' levels deeper than 0.1 eV were 0.3 eV from measured ones on average, and anion vacancies' 0.5 eV."}}, "run_times": {"this_property": ["Our DFT code, r²SCAN single point (16 atoms, 48 k-points): 16 s on 4 vCPUs (Intel Xeon).", "Our DFT code, HSE06 single point with band energies (16 atoms, 48 k-points, bands at 2 k-points): 29 s on 16 vCPUs (AMD EPYC).", "Our DFT code, r²SCAN single point with band energies (16 atoms, 100 k-points, bands at 4 k-points): 20 s on 4 vCPUs (Intel Xeon).", "Our DFT code, r²SCAN DFPT Γ-point phonons, permittivity and Born charges with their ground state (16 atoms, 84 k-points, further k-points of its own for the field's response): 1.9 min on 16 vCPUs (Intel Xeon).", "pydefect, finite-size charge corrections, 17 runs: 2 to 3 s each on 4 vCPUs, summing to 38 s.", "Its runs, timed or not, include those on the perfect crystal, and the semilocal search for the defect's structures."]}}